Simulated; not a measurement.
{"conductor": "Rh (fcc)", "space_group": "Fm-3m (225)", "shape": "a free-standing (100) film", "atoms_in_the_bare_cut's_repeat": "Rh16", "nominal_thickness_nm_at_r²SCAN's_lattice": 3.04, "series": ["The (100) films of Rh (fcc)", "Conductors' bare films of about 3 nm in thickness"], "about": "The ballistic conductance counts the channels that are open along the current, with the atoms at rest. It's the most that this perfect periodic structure could pass, with ideal contacts, and isn't a resistivity: a real line conducts far less once it's longer than a mean free path, and roughness can scatter its surface's states most.", "method": "Plane-wave PAW DFT in VASP, in r²SCAN, PBEsol, RPBE and PBEsol+SOC, at 450 eV, with the datasets Rh_pv, about 15 Å of vacuum and no dipole correction. The structure is r²SCAN's, and in PBEsol and RPBE it's scaled evenly to that method's own bulk volume, without being relaxed again. PBEsol+SOC adds spin–orbit coupling to PBEsol's converged potential, without further self-consistency. The self-consistent run, which gives the work function, has a Gaussian smearing of 0.06 eV, and k-points that span 60 Å or more. In its fixed potential we took the bands and their slopes at 153 k-points in r²SCAN. Our own script then continued each level linearly across its cell of that mesh, found the chemical potential at 300 K, and averaged the number of open channels over the electrons' energies. The bulk's values are calculated likewise, along the same direction. The nominal thickness is that of a layer that holds the conductor's atoms at the bulk's mean volume for an atom. The excess energy is at 0 K, over as much of the bulk crystal as its atoms make. 1 fΩ m² is 10⁻¹⁵ Ω m², and one quantum is 77.5 µS.", "structure_found_by": "It's a flat cut through the crystal. It keeps r²SCAN's bulk lattice along its plane, in the shortest repeat. PBEsol relaxed all its atoms, both as cut and from a shaken start with no symmetry. The shaken one ended no lower, to within 6 meV, so r²SCAN then relaxed the other. Longer repeats and other packings weren't searched, so it needn't be the lowest form, and a real film might reconstruct or break up. r²SCAN's relaxation has 0.1 eV of smearing, and k-points that span 40 Å or more. With those it also tried a start with parallel moments and one with mixed signs. No moment of 0.1 μB stayed that lowers the cell by 3 meV, so the final runs start with no spin.", "tests": "Our sums gave free electrons' exact conductance within 1% in one, two and three dimensions, but they can miscount at a node or a small gap, usually upwards, unless the mesh there is very fine. Several metals' bulk conductances are within about 1% of those that a second code, our DFT code, gave by another method, and CoSi's and CuAl2's within 3%. A finer mesh moved most tested bulks' by at most about 1%. In seven films, of Cu, Ru, Mo, NiAl, MoP, CoSi and NbAs, a cutoff of 600 eV, 5 Å more vacuum, denser k-points or a finer mesh for the bands moved r²SCAN's conductance by at most 1.1%, its excess energy by 0.4% and its work function by 0.03 eV (0.7%). ", "lab_check": "The conductance hasn't been checked against measurements. The work functions missed our check, on 24 clean faces of ten elements, in films of 1.5 nm or more, against Derry, Kern and Worth's recommended values (as arXiv:1902.07811 quotes them). On average r²SCAN's were 0.28 eV (5.9%) off, PBEsol's 0.20 eV (4.2%) and RPBE's 0.41 eV (8.7%), mostly too low, where our mark was 5%. Their changes between faces were 38 to 43% off, against a mark of 35%, though about 89% had the right sign.", "results": {"r²SCAN": {"ballistic_conductance_along": {"[011]": {"in_quanta_of_2e2_over_h_per_nm_of_width": 70.0, "per_area_of_the_cross_section_per_fOhm_m2": 1.78, "the_bulk's_per_fOhm_m2": 2.31, "over_the_bulk's": 0.771, "quanta_with_the_chemical_potential_shifted_by_eV": {"-0.2": 68.3, "-0.1": 69.2, "+0.1": 71.4, "+0.2": 71.2}, "conductivity_over_the_bulk's_if_all_states_had_one_lifetime": 0.624}, "[001]": {"in_quanta_of_2e2_over_h_per_nm_of_width": 73.0, "per_area_of_the_cross_section_per_fOhm_m2": 1.86, "the_bulk's_per_fOhm_m2": 2.38, "over_the_bulk's": 0.781, "quanta_with_the_chemical_potential_shifted_by_eV": {"-0.2": 72.4, "-0.1": 73.1, "+0.1": 73.8, "+0.2": 74.1}, "conductivity_over_the_bulk's_if_all_states_had_one_lifetime": 0.624}}, "density_of_states_at_the_chemical_potential_per_eV_and_atom_of_the_conductor": 1.29, "the_bulk's_density_of_states": 1.23, "work_function_eV": 5.09, "excess_energy_eV_per_atom": 0.147, "excess_energy_per_nominal_surface_J_m2": 2.6}, "PBEsol": {"lengths_scaled_by": 0.9935, "ballistic_conductance_along": {"[011]": {"in_quanta_of_2e2_over_h_per_nm_of_width": 72.1, "per_area_of_the_cross_section_per_fOhm_m2": 1.85, "the_bulk's_per_fOhm_m2": 2.33, "over_the_bulk's": 0.795, "quanta_with_the_chemical_potential_shifted_by_eV": {"-0.2": 69.3, "-0.1": 70.1, "+0.1": 71.7, "+0.2": 72.8}, "conductivity_over_the_bulk's_if_all_states_had_one_lifetime": 0.64}, "[001]": {"in_quanta_of_2e2_over_h_per_nm_of_width": 74.8, "per_area_of_the_cross_section_per_fOhm_m2": 1.92, "the_bulk's_per_fOhm_m2": 2.39, "over_the_bulk's": 0.801, "quanta_with_the_chemical_potential_shifted_by_eV": {"-0.2": 72.9, "-0.1": 73.6, "+0.1": 74.2, "+0.2": 76.0}, "conductivity_over_the_bulk's_if_all_states_had_one_lifetime": 0.64}}, "density_of_states_at_the_chemical_potential_per_eV_and_atom_of_the_conductor": 1.36, "the_bulk's_density_of_states": 1.24, "work_function_eV": 5.21, "excess_energy_eV_per_atom": 0.156, "excess_energy_per_nominal_surface_J_m2": 2.79}, "RPBE": {"lengths_scaled_by": 1.0128, "ballistic_conductance_along": {"[011]": {"in_quanta_of_2e2_over_h_per_nm_of_width": 70.3, "per_area_of_the_cross_section_per_fOhm_m2": 1.77, "the_bulk's_per_fOhm_m2": 2.26, "over_the_bulk's": 0.782, "quanta_with_the_chemical_potential_shifted_by_eV": {"-0.2": 67.8, "-0.1": 68.6, "+0.1": 70.4, "+0.2": 70.8}, "conductivity_over_the_bulk's_if_all_states_had_one_lifetime": 0.63}, "[001]": {"in_quanta_of_2e2_over_h_per_nm_of_width": 73.0, "per_area_of_the_cross_section_per_fOhm_m2": 1.84, "the_bulk's_per_fOhm_m2": 2.33, "over_the_bulk's": 0.788, "quanta_with_the_chemical_potential_shifted_by_eV": {"-0.2": 71.6, "-0.1": 72.4, "+0.1": 72.9, "+0.2": 74.2}, "conductivity_over_the_bulk's_if_all_states_had_one_lifetime": 0.63}}, "density_of_states_at_the_chemical_potential_per_eV_and_atom_of_the_conductor": 1.49, "the_bulk's_density_of_states": 1.38, "work_function_eV": 4.88, "excess_energy_eV_per_atom": 0.122, "excess_energy_per_nominal_surface_J_m2": 2.1}, "PBEsol+SOC": {"lengths_scaled_by": 0.9935, "ballistic_conductance_along": {"[011]": {"in_quanta_of_2e2_over_h_per_nm_of_width": 67.7, "per_area_of_the_cross_section_per_fOhm_m2": 1.73, "the_bulk's_per_fOhm_m2": 2.28, "over_the_bulk's": 0.759, "quanta_with_the_chemical_potential_shifted_by_eV": {"-0.2": 65.2, "-0.1": 66.2, "+0.1": 67.0, "+0.2": 68.4}, "conductivity_over_the_bulk's_if_all_states_had_one_lifetime": 0.597}, "[001]": {"in_quanta_of_2e2_over_h_per_nm_of_width": 71.4, "per_area_of_the_cross_section_per_fOhm_m2": 1.83, "the_bulk's_per_fOhm_m2": 2.35, "over_the_bulk's": 0.78, "quanta_with_the_chemical_potential_shifted_by_eV": {"-0.2": 69.3, "-0.1": 70.4, "+0.1": 70.8, "+0.2": 72.3}, "conductivity_over_the_bulk's_if_all_states_had_one_lifetime": 0.597}}, "density_of_states_at_the_chemical_potential_per_eV_and_atom_of_the_conductor": 1.36, "the_bulk's_density_of_states": 1.24}}, "agreement_on_the_conductance_per_area": {"[011]": {"range_across_methods_as_percent_of_their_mean": 6, "it_is": "below the bulk's in every method"}, "[001]": {"range_across_methods_as_percent_of_their_mean": 5, "it_is": "below the bulk's in every method"}}, "inside_the_film": {"about": "In r²SCAN. The shares of the conductance along [011] weigh each state by its projections on the atoms' spheres, which favour d orbitals.", "layers": 16, "spacings_of_the_top_layers_in_the_bulk_and_here_A": [[1.902, 1.821], [1.902, 1.907], [1.902, 1.913]], "percent_of_the_conductance_by_layer_from_the_top": [["Rh", 7.1], ["Rh", 6.6], ["Rh", 5.7], ["Rh", 6.3], ["Rh", 6.0], ["Rh", 5.9], ["Rh", 6.2], ["Rh", 6.2], ["Rh", 6.2], ["Rh", 6.2], ["Rh", 5.9], ["Rh", 6.0], ["Rh", 6.3], ["Rh", 5.7], ["Rh", 6.6], ["Rh", 7.1]], "surface_states": {"about": "States with over three quarters of their weight within 5 Å of the outermost atoms. We haven't tested which of them are topological.", "percent_of_the_conductance": 2, "percent_of_the_atoms_that_lie_there": 38}}, "structure_in_r²SCAN": {"repeat_A": [[2.6902, 0.0, 0.0], [0.0, 2.6902, 0.0]], "currents'_directions": {"[011]": [1.0, 0.0, 0.0], "[001]": [0.707, 0.707, 0.0]}, "atoms_A": [["Rh", 1.345, 1.345, 7.551], ["Rh", 0.0, 0.0, 9.372], ["Rh", 1.345, 1.345, 11.28], ["Rh", 0.0, 0.0, 13.193], ["Rh", 1.345, 1.345, 15.092], ["Rh", 0.0, 0.0, 16.991], ["Rh", 1.345, 1.345, 18.896], ["Rh", 0.0, 0.0, 20.799], ["Rh", 1.345, 1.345, 22.701], ["Rh", 0.0, 0.0, 24.604], ["Rh", 1.345, 1.345, 26.509], ["Rh", 0.0, 0.0, 28.408], ["Rh", 1.345, 1.345, 30.307], ["Rh", 0.0, 0.0, 32.22], ["Rh", 1.345, 1.345, 34.128], ["Rh", 0.0, 0.0, 35.949]]}, "run_times": ["r²SCAN relaxation of a bulk crystal, in VASP, 2 runs (1 atoms): 15 to 30 s each on 16 vCPUs (AMD EPYC).", "r²SCAN bands of a bulk crystal, in VASP (1 atoms): 231 s on 16 vCPUs (Intel Xeon).", "PBEsol relaxation of a bulk crystal, in VASP, 2 runs (1 atoms): 5 to 12 s each on 16 vCPUs (AMD EPYC).", "PBEsol bands of a bulk crystal, in VASP (1 atoms): 99 s on 16 vCPUs (AMD EPYC).", "RPBE relaxation of a bulk crystal, in VASP, 2 runs (1 atoms): 14 to 16 s each on 16 vCPUs (AMD EPYC).", "RPBE bands of a bulk crystal, in VASP (1 atoms): 103 s on 16 vCPUs (AMD EPYC).", "PBEsol bands with spin–orbit coupling of a bulk crystal, in VASP (1 atoms): 323 s on 16 vCPUs (AMD EPYC).", "PBEsol relaxation of a film, in VASP, 2 runs (16 atoms): 1,090 to 1,865 s each on 16 vCPUs (AMD EPYC, Intel Xeon).", "r²SCAN relaxation of a film, in VASP (16 atoms): 3,394 s on 16 vCPUs (AMD EPYC).", "r²SCAN single point of a film, in VASP, 2 runs (16 atoms): 2,046 to 5,268 s each on 16 vCPUs (AMD EPYC, Intel Xeon).", "r²SCAN bands of a film, in VASP (16 atoms): 2,379 s on 16 vCPUs (AMD EPYC).", "r²SCAN single point of a bulk crystal, in VASP (1 atoms): 55 s on 16 vCPUs (AMD EPYC).", "PBEsol bands of a film, in VASP (16 atoms): 884 s on 16 vCPUs (AMD EPYC).", "PBEsol single point of a bulk crystal, in VASP (1 atoms): 31 s on 16 vCPUs (AMD EPYC).", "RPBE bands of a film, in VASP (16 atoms): 1,125 s on 16 vCPUs (AMD EPYC).", "RPBE single point of a bulk crystal, in VASP (1 atoms): 21 s on 16 vCPUs (AMD EPYC).", "PBEsol bands with spin–orbit coupling of a film, in VASP (16 atoms): 2,728 s on 16 vCPUs (AMD EPYC)."]}